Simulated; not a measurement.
{"formula": "BiSb3Te6", "space_group": "R3m", "property": "large polarons", "method": {"name": "r²SCAN+rVV10, by Fröhlich's model and Feynman's solution of it, from the band masses, the Born charges and the vibrations at Γ, with the response to a field in r²SCAN", "program": "dft", "known_error": "In our tests on six simple semiconductors and halides, the electrons' coupling lay within 20% of the value that follows from measurements in five (listed by Devreese, arXiv:cond-mat/0004497) and was half of it in CuCl (whose measured phonon we took from memory), and holes, edges of d or f bands and compounds of Pb, Bi or Po weren't tested."}, "notes": ["Spin–orbit coupling is left out. Where an edge is made of the levels of Bi or Sb or Te, other than s levels, it can change that carrier's mass severalfold, and the other values change with the mass.", "Masses are in electron masses, at the polar phonons' energy from each band edge, and α is the Fröhlich coupling. The model leaves out short-range forces, which can trap a carrier whatever its α.", "The remaining notes are on the crystal's structure and ground state.", "The ground state's two gaps alone don't show whether spin–orbit coupling has inverted the bands.", "Without spin–orbit coupling, the gap in r²SCAN+rVV10 of a compound of Pb, Bi or Po can be far wider than the real one, as it is in PbTe and Bi₂Te₃.", "With spin–orbit coupling a gap in r²SCAN+rVV10 is usually too narrow, unless the bands are inverted, so it needn't be nearer the real one than the gap without."], "caution": "Some of these results are doubtful; see the notes after them.", "values": {"electron_frohlich_coupling": 0.232, "electron_polaron_binding_meV": 3.5, "electron_polaron_mass_m_e": 0.13, "hole_frohlich_coupling": 0.22, "hole_polaron_binding_meV": 3.3, "hole_polaron_mass_m_e": 0.12, "mean_longitudinal_polar_phonon_meV": 15}, "structure": {"cell": {"a": 4.31, "c": 62.267}, "sites": [["Bi", "3a", 0, 0, 0], ["Sb", "3a", 0, 0, 0.1034], ["Sb", "3a", 0, 0, 0.4999], ["Sb", "3a", 0, 0, 0.6017], ["Te", "3a", 0, 0, 0.1937], ["Te", "3a", 0, 0, 0.2999], ["Te", "3a", 0, 0, 0.4097], ["Te", "3a", 0, 0, 0.6949], ["Te", "3a", 0, 0, 0.8017], ["Te", "3a", 0, 0, 0.9081]], "relaxed_in": "r²SCAN+rVV10", "starting_structure": "a calculated one from the Materials Project"}, "ground_state": {"method": "r²SCAN+rVV10", "program": "dft", "energy_above_hull_meV_per_atom": 0, "magnetic_order": "none"}, "notes_on_the_results": {"notes": ["ε∞ is 33.29 and ε₀ is 131, and 1/ε∞ − 1/ε₀, as a mean over directions, is 0.0212. The longitudinal polar modes that screen most lie between 12 and 18 meV.", "Electrons, at Γ: the conductivity mass is 0.12, and α uses ⟨√m⟩² = 0.13. Summed over the polar modes, α is 0.23, and with a mean phonon of 15 meV the length √(ħ/2mω) is 44.0 Å. The polaron is bound by 3.5 meV, and its mass is 0.13.", "Holes, at Γ: the conductivity mass is 0.11, and α uses ⟨√m⟩² = 0.12. Summed over the polar modes, α is 0.22, and with a mean phonon of 15 meV the length √(ħ/2mω) is 46.2 Å. The polaron is bound by 3.3 meV, and its mass is 0.12.", "The lowest vibration at Γ, at 15 cm⁻¹, is too near zero to tell whether the crystal would distort.", "With so narrow a calculated gap, ε∞ and a light band's mass can be far off, and the polarons' values with them.", "Spin–orbit coupling more than halves the gap in r²SCAN+rVV10, so these values, which leave it out, may be far off."]}, "run_times": {"this_property": ["r²SCAN+rVV10 finite-difference Γ-point phonons with their ground state (10 atoms, 169 k-points): 2.5 min on 16 vCPUs (AMD EPYC).", "r²SCAN DFPT permittivity and Born charges with their ground state (10 atoms, 169 k-points, further k-points of its own for the field's response): 1.8 min on 16 vCPUs (AMD EPYC).", "r²SCAN+rVV10 single point with band energies (10 atoms, 100 k-points, bands at 56 k-points): 16 s on 16 vCPUs (AMD EPYC).", "r²SCAN+rVV10 single point with band energies (10 atoms, 100 k-points, bands at 16 k-points): 20 s on 4 vCPUs (AMD EPYC).", "Together these used 75 vCPU-minutes."]}}